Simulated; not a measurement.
{"formula": "Mo4Cr2Zn3C3", "space_group": "C2/c", "property": "magnetic ground state among collinear orders", "method": {"name": "r²SCAN", "program": "dft", "known_error": "On metals of V to Ni other than oxides and halides in our tests, it told rightly whether a magnet has a net moment or is an antiferromagnet in 82 of 96, made strong magnets' net moments 14% too large on average, and gave moments to 13 of 22 that have no magnetic order. Its competing phases and elements may have used any of our builds. Put on one zero, their energies agreed within 0.13 meV per atom in nine of ten, but about one magnetic run in fifty ended in another state."}, "notes": ["The moments are spins alone, and a site's is that within a sphere whose radius is about 0.4 of its atom's shortest bond.", "A label such as Mo1 counts that element's sites, in the structure's order.", "Moments that are too large can reverse the polarisation's sign, as they do in iron.", "r²SCAN puts the magnetic metals Cr, Fe and Co too low in energy beside many of their compounds, so one that has been made can seem unstable, most of all where that element is among its competing phases.", "In our tests r²SCAN made most magnetic metals' net moments too large, a few by over half. A weak moment can be several times too large, and even a large one may not be real."], "caution": "Some of these results are doubtful; see the notes after them.", "structure": {"cell": {"a": 8.979, "b": 5.182, "c": 13.38, "beta": 102.88}, "sites": [["Mo", "8f", 0.1125, 0.0823, 0.0882], ["Mo", "8f", 0.2203, 0.0841, 0.4117], ["Cr", "8f", 0.0572, 0.415, 0.9172], ["Zn", "4e", 0, 0.888, 0.25], ["Zn", "8f", 0.1524, 0.4299, 0.2494], ["C", "4c", 0.25, 0.25, 0], ["C", "8f", 0.0808, 0.2575, 0.4999]], "relaxed_in": "r²SCAN", "starting_structure": "a calculated one from the Open Quantum Materials Database"}, "values": {"magnetic_order": "ferromagnetic", "kind_of_order_is_decided_in_this_method": true, "net_moment_μB_per_formula_unit": 3.66, "magnetisation_T": 0.28, "site_moments_μB": {"Mo1": -0.03, "Mo2": -0.03, "Cr": 1.81, "Zn2": -0.03, "C1": -0.06, "C2": -0.07}, "spin_polarisation_at_fermi_level_percent": -19, "list_of_orders": [{"order": "parallel spins", "energy_meV_per_magnetic_atom": 0}, {"order": "spins opposed in all of the Cr–Cr pairs at 2.79 Å, none at 4.05 Å and none at 4.36 Å", "energy_meV_per_magnetic_atom": 36}, {"order": "spins opposed in all of the Cr–Cr pairs at 2.79 Å, none at 4.05 Å and all at 4.36 Å", "energy_meV_per_magnetic_atom": 38}, {"order": "spins opposed in none of the Cr–Cr pairs at 2.79 Å, none at 4.05 Å and all at 4.36 Å", "energy_meV_per_magnetic_atom": 50}]}, "ground_state": {"method": "r²SCAN", "program": "dft", "energy_above_hull_meV_per_atom": 125}, "notes_on_the_results": {"notes": ["By their coarse meshes of k-points, the list's energies can be several meV off.", "The polarisation is averaged over about 0.1 eV, and is negative since it favours the minority spin.", "This is the lowest state found from 17 collinear starts. The list's distances and energies, per Cr, are from rougher runs with fewer k-points, on the structure relaxed from parallel spins. With the two compared states relaxed and with the full k-points, the best other state (spins opposed in all of the pairs at 2.79 Å, none at 4.05 Å and all at 4.36 Å) lies 5.5 meV per Cr higher. The list leaves out further states, from +52 up.", "The best other state, which lay at +38 meV per Cr in the rougher runs, has relaxed into a structure that differs from the ground state's by a strain of up to 1.5% and shifts of up to 0.13 Å. A start with parallel spins that is relaxed from there reaches no clearly lower form."]}}